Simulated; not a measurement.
{"formula": "FeTe2", "space_group": "Pnnm", "property": "relaxed structure and ground state", "method": {"name": "r²SCAN", "program": "ABINIT 10.8.3", "in_general": "The crystal is relaxed with density functional theory in ABINIT, a plane-wave PAW code, using r²SCAN, a meta-GGA functional, with spin. DFT starts from a learned potential's guess (PET-MAD or PET-OMat) where that lies near the starting structure, and from the starting structure too where the guess goes far. A few collinear magnetic orders are tried wherever a moment survives, and the relaxation keeps the starting symmetry unless such an order lowers it. All this is at 0 K, for perfectly ordered crystals, without zero-point energy, spin–orbit coupling, a Hubbard U or long-range dispersion forces. ABINIT's PAW files are the JTH set, which was made with PBE.", "caveats": ["In our tests r²SCAN made most magnetic metals' net moments too large, a few by over half. A weak moment can be several times too large, and even a large one may not be real.", "The ground state's runs didn't search the filling of the open d or f shell, so a state of lower energy, perhaps with a gap, may have been missed."]}, "notes": ["In our tests r²SCAN made most magnetic metals' net moments too large, a few by over half. A weak moment can be several times too large, and even a large one may not be real."], "structure": {"cell": {"a": 5.629, "b": 6.657, "c": 4.042}, "sites": [["Fe", "2a", 0, 0, 0], ["Te", "4g", 0.2015, 0.3687, 0]], "relaxed_in": "r²SCAN", "starting_structure": "a calculated one from the Materials Project", "before_relaxation": {"space_group": "Pnnm", "cell": {"a": 5.244, "b": 6.243, "c": 3.874}, "sites": [["Fe", "2a", 0, 0, 0], ["Te", "4g", 0.2243, 0.3628, 0]]}}, "values": {"volume_Å3_per_atom": 25.24, "density_g_per_cm3": 6.82, "formation_energy_eV_per_atom": -0.055, "band_gap_eV": 0.0, "magnetic_order": "antiferromagnetic", "net_spin_moment_μB_per_formula_unit": 0.0, "largest_atomic_spin_moment_μB": 3.16}, "notes_on_the_results": {"notes": ["Relaxed FeTe₂: space group Pnnm, 6 atoms in the primitive cell, 25.24 Å³ per atom, 6.82 g/cm³", "Neighbours: Fe has 6 Te (2 at 2.70 and 4 at 2.77 Å) [FeTe₆ octahedron, angles 86 to 94°]. Te has 3 Fe (1 at 2.70 and 2 at 2.77 Å) and 1 Te at 2.86 Å.", "Formation energy: −0.055 eV per atom, from ferromagnetic bcc Fe (space group Im-3m) and trigonal Te (space group P3_121).", "Magnetism: antiferromagnetic, with no net moment. Spins are parallel out to 4.04 Å, and opposed in all of the Fe–Fe pairs at 4.80 Å and in none at 5.63 Å. The spins form alternating (010) layers, 3.3 Å apart. The moments within atomic spheres, whose radii are about 0.4 of each atom's shortest bond and so grow with it, are Fe ±3.16 μB.", "This is the lowest state found from 18 collinear starts (one more did not converge). On one structure close to the final one, rougher runs with fewer k-points give the states these energies in meV per Fe, by the share of Fe–Fe pairs that are opposed: this order (none at 4.04 Å, all at 4.80 Å and none at 5.63 Å), −151; none at 4.04 Å, half at 4.80 Å and none at 5.63 Å, −75; all at 4.04 Å, half at 4.80 Å and all at 5.63 Å, −52; all at 4.04 Å, half at 4.80 Å and none at 5.63 Å, −34; parallel, 0. With each relaxed and with the full k-points, this state lies 53 meV per Fe below the state without moments. The list leaves out further states, from −19.7 up.", "Band gap (r²SCAN): none, so it is a metal. The density of states at the Fermi level, averaged over about 0.1 eV, is 0.31 per eV per atom."]}, "run_times": {"this_calculation": ["The learned potential PET-OMat, first guess at the structure, which DFT may not use (6 atoms): 9 s on 4 vCPUs (AMD EPYC).", "ABINIT, r²SCAN single point, 28 runs: from 50 s (6 atoms, 72 k-points, light settings) to 4.2 h (12 atoms, 80 k-points, spin-polarised, light settings) on 16 vCPUs, summing to 20 h.", "The learned potential PET-OMat, finite-difference Hessian to precondition DFT's relaxation, 6 runs (6 atoms): 7 to 15 s each on 4 vCPUs, summing to 55 s.", "ABINIT, r²SCAN relaxation, 6 runs (6 atoms): from 1.8 min (72 k-points, 3 steps) to 36 min (144 k-points, spin-polarised, 5 steps) on 16 vCPUs, summing to 97 min.", "ABINIT, r²SCAN single point, with its SCF unconverged, 2 runs (12 atoms, 90 k-points, spin-polarised, light settings): 4.1 to 4.2 h each on 16 vCPUs (Intel Xeon).", "ABINIT, check of an input that wasn't run, unfinished: 1 s on 16 vCPUs (Intel Xeon).", "ABINIT, r²SCAN single point with band energies (6 atoms, 280 k-points, bands at 234 k-points, spin-polarised): 37 min on 16 vCPUs (AMD EPYC).", "Together these used 495 vCPU-hours."]}}